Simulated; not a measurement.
{"formula": "Bi2Se4Cl7", "space_group": "P-1", "property": "orbital make-up of the electronic states", "method": {"name": "r²SCAN+rVV10, with Löwdin's projections of the states", "program": "our DFT code", "known_error": "In our tests on 61 crystals, our DFT code and VASP agreed within 0.05 eV on a centre and 1 point on a share nine times in ten, but another choice of orbitals often changes a share by 10 to 60% of itself, and typically moves a centre by 0.1 eV, or by 0.3 for an early metal's d and 0.7 for a metal's p."}, "notes": ["Our DFT code projects the states on free atoms' orbitals, made orthogonal by Löwdin's method, and our own script averages over energy, so counts and shares are approximate.", "A shell's centre is the mean energy of the middle 80% of its filled states, over all its element's atoms, and its marks are the means around their 10% and 90% points. Its count includes its share of the bonds, so a formally empty shell has one too.", "Energies are from the valence-band top, and states are counted down to −17 eV. A shell may have gaps between its marks, so its centre is a mean and needn't be a level. Weight in a distant band can pull a mark far out, and the centre too.", "The shares of the highest filled and the lowest empty state are means over any states that are degenerate with them. Those within 0.3 eV can differ, since a flatter band nearby can outweigh that state.", "The rest of the states lies in shells that aren't named, such as most elements' outer s, or in no orbital, as between the atoms.", "These states are calculated without spin–orbit coupling, which would split Bi 6p and Se 4p."], "caution": "The crystal's structure or ground state is in some doubt; see the notes after the results.", "values": {"filled_shells": {"Bi 6s": {"electrons_per_atom": 2.0, "centre_eV": -9.39, "lower_mark_eV": -13.5, "upper_mark_eV": -2.6}, "Bi 6p": {"electrons_per_atom": 1.8, "centre_eV": null, "lower_mark_eV": null, "upper_mark_eV": -2.5}, "Se 4p": {"electrons_per_atom": 3.9, "centre_eV": null, "lower_mark_eV": null, "upper_mark_eV": -0.3}, "Cl 3p": {"electrons_per_atom": 5.5, "centre_eV": -2.08, "lower_mark_eV": -3.9, "upper_mark_eV": -1.0}}, "shares_within_0.3_eV_of_the_valence_band_top_percent": {"Se 4p": 82, "Cl 3p": 15, "the rest": 2}, "shares_within_0.3_eV_of_the_conduction_band_bottom_percent": {"Se 4p": 93, "Cl 3p": 5, "the rest": 2}, "shares_of_the_highest_filled_state_percent": {"Se 4p": 84, "Cl 3p": 12, "the rest": 3}, "shares_of_the_lowest_empty_state_percent": {"Se 4p": 94, "Cl 3p": 3, "Bi 6p": 1, "the rest": 2}}, "structure": {"cell": {"a": 10.363, "b": 11.641, "c": 13.467, "alpha": 75.8, "beta": 85.77, "gamma": 68.82}, "sites": [["Bi", "2i", -0.0066, 0.1664, 0.1937], ["Bi", "2i", 0.2156, 0.9657, 0.5042], ["Bi", "2i", 0.323, 0.9436, 0.0085], ["Bi", "2i", 0.3633, 0.1638, 0.6853], ["Se", "2i", 0.0603, 0.5098, 0.3057], ["Se", "2i", 0.1269, 0.6029, 0.4184], ["Se", "2i", 0.1405, 0.6147, 0.1574], ["Se", "2i", 0.2486, 0.4522, 0.0736], ["Se", "2i", 0.3591, 0.4702, 0.4187], ["Se", "2i", 0.4, 0.307, 0.2053], ["Se", "2i", 0.4036, 0.5869, 0.2618], ["Se", "2i", 0.4589, 0.5724, 0.8185], ["Cl", "2i", 0.0269, 0.9301, 0.3916], ["Cl", "2i", 0.0933, 0.5934, 0.8416], ["Cl", "2i", 0.1291, 0.2031, 0.0268], ["Cl", "2i", 0.1675, 0.1161, 0.7993], ["Cl", "2i", 0.1726, 0.8992, 0.1649], ["Cl", "2i", 0.1943, 0.7649, 0.6293], ["Cl", "2i", 0.1987, 0.1524, 0.3016], ["Cl", "2i", 0.207, 0.2333, 0.5258], ["Cl", "2i", 0.2419, 0.7807, 0.934], ["Cl", "2i", 0.2953, 0.4022, 0.6757], ["Cl", "2i", 0.3942, 0.7962, 0.4138], ["Cl", "2i", 0.4343, 0.9261, 0.6256], ["Cl", "2i", 0.4606, 0.0198, 0.1332], ["Cl", "2i", 0.473, 0.2647, 0.9234]], "relaxed_in": "r²SCAN+rVV10", "starting_structure": "a calculated one from the Materials Project"}, "ground_state": {"method": "r²SCAN+rVV10", "program": "our DFT code", "energy_above_hull_meV_per_atom": 4, "magnetic_order": "none"}, "notes_on_the_results": {"notes": ["Part of Bi 6p lies far down, among the s bands, which pull its lower mark down to −14.6 eV, and can pull its centre too, which comes out at −4.97 eV, so neither is given as a value.", "Part of Se 4p lies far down, among the s bands, which pull its lower mark down to −7.4 eV, and can pull its centre too, which comes out at −2.88 eV, so neither is given as a value.", "The remaining notes are on the crystal's structure and ground state.", "Spin–orbit coupling narrows the gap in r²SCAN+rVV10 little, if at all. In our tests on such compounds of Pb, Bi or Po, that gap was typically 20 to 30% narrower than HSE06's, which may itself be too wide."]}, "run_times": {"this_property": ["Our DFT code, r²SCAN+rVV10 single point with density of states (52 atoms, 3×3×3 k-mesh, 180-point k-mesh for the density of states): 6.8 min on 16 vCPUs (AMD EPYC)."]}}